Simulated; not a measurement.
{"material": "amorphous Si₅₀Li₂₅Sr₂₅ oxide", "family": "silicate glasses and oxynitrides", "design": {"base": "Si", "second": "Sr", "second_percent": 25, "third": "Li", "third_percent": 25, "fourth": null, "fourth_percent": 0, "nitrogen": 0}, "nominal_atomic_percent": {"Li": 10.53, "O": 57.89, "Si": 21.05, "Sr": 10.53}, "method": "One cell of this glass, which learned potentials quenched from the melt and DFT then relaxed. One cell's values scatter about the glass's. Springs kept the hot anions from pairing. So fast a quench leaves more disorder than a real glass has, and the composition may really crystallise or unmix. VASP then calculated the cells in r²SCAN+rVV10 at one k-point, without spin. A learned potential proposes how the ions follow a strain or a field, and directions in which it slides are pinned. That can leave one cell's modulus a fifth too high. The moduli are Voigt's averages, an upper bound. Neighbours are counted within 1.32 times the cation's usual distance to its three nearest anions, and their means are over the cations. The mean bond length averages each kind of bond's median. The formation energy is from the elements' crystals and molecules, with no correction. The electrons' responses are plain r²SCAN's. The spectrum is of independent electrons on a finer mesh, with the empty bands raised by HSE06's shift. Tauc's line is fitted where α is 30,000 to 200,000 per cm, and no gap is given where it ends well below the cells' lowest transitions. The index is at 633 nm, from ε∞ in a finite field, with that spectrum's dispersion.", "check_against_measurements": {"summary": "Against measurements on dense films and bulk glasses of oxides and oxynitrides, this method's mean error, and its root-mean-square error in a change, were: density 1% low and 5% (45 cases); Young's modulus 18% low and 21% (29 cases); index 1% high and 3% (34 cases); dielectric constant κ 3% low and 37% (76 cases); Tauc gap 13% low and 23% (31 cases, and 1 with no value). Over amorphous materials of all sorts, they were 1% high and 2% for 50 bond lengths, and 1% high and 13% for 53 coordination numbers. No formation energy or thermal conductivity was compared.", "properties": {"density": {"bar": "met", "least_change_taken_as_resolved": "12%"}, "Young's modulus": {"bar": "missed, with an error in a change of 21% (23% among films), against a bar of 11% and 64% for predicting no change", "least_change_taken_as_resolved": "26%"}, "refractive index": {"bar": "missed, with an error in a change of 4.1% among films, against a bar of 3.5% and 19% for predicting no change", "least_change_taken_as_resolved": "7%"}, "dielectric constant κ": {"bar": "missed, with an error in a change of 37% (45% among films), against a bar of 15% and 90% for predicting no change", "least_change_taken_as_resolved": "45%"}, "Tauc gap": {"bar": "missed, with an error in a change of 23%, against a bar of 9% and 39% for predicting no change", "least_change_taken_as_resolved": "26%"}, "mean bond length": {"bar": "missed, with an error in a change of 2.7% among films, against a bar of 2% and 22% for predicting no change", "least_change_taken_as_resolved": "4%"}, "mean coordination number": {"bar": "missed, with an error in a change of 13% (15% among films), against a bar of 10% and 69% for predicting no change", "least_change_taken_as_resolved": "17%"}}}, "atoms_in_the_cell": {"Li": 12, "O": 58, "Si": 21, "Sr": 10}, "density_g_per_cm3": 3.1, "youngs_modulus_gpa": 64.542, "mean_coordination": 4.605, "mean_bond_length_angstrom": 2.04, "formation_energy_ev_per_atom": -2.99, "static_dielectric_constant": 8.712, "refractive_index": 1.603, "tauc_gap_ev": 6.413, "bulk_modulus_gpa": 46.99, "shear_modulus_gpa": 25.389, "electronic_dielectric_constant": 2.531, "hse06_gap_between_levels_at_gamma_ev": 5.686, "failures": [], "structure_from_the_learned_potential": {"cubic_cell_side_angstrom": 11.05, "positions_angstrom": {"Li": [[7.327, 1.921, 6.967], [5.931, 0.515, 1.027], [5.373, 2.723, 4.98], [7.007, 4.849, 5.783], [0.979, 4.956, 9.463], [4.539, 0.237, 7.396], [9.676, 6.638, 5.11], [9.79, 4.234, 10.494], [7.218, 10.899, 8.75], [7.371, 9.701, 10.81], [10.868, 1.843, 0.295], [9.032, 2.96, 1.74]], "O": [[3.387, 6.424, 6.971], [1.132, 1.511, 9.686], [4.484, 4.921, 9.842], [8.174, 5.837, 6.877], [9.848, 2.517, 5.251], [4.851, 3.465, 0.934], [10.878, 9.751, 6.85], [9.597, 10.021, 0.359], [0.553, 0.338, 1.376], [4.597, 7.432, 9.279], [9.194, 6.927, 3.373], [7.973, 10.985, 4.89], [9.923, 7.595, 10.636], [3.732, 9.856, 8.735], [10.148, 4.965, 8.649], [7.485, 7.967, 0.589], [3.854, 3.69, 6.376], [2.395, 3.022, 1.827], [8.845, 4.298, 3.46], [10.868, 2.871, 2.086], [3.631, 2.447, 9.966], [6.778, 10.776, 2.543], [0.362, 6.034, 5.205], [6.899, 5.905, 2.698], [8.202, 9.086, 6.651], [3.834, 6.753, 0.641], [9.976, 7.43, 7.768], [4.66, 9.284, 0.109], [8.055, 6.349, 9.494], [8.869, 2.635, 10.96], [2.551, 8.904, 1.497], [1.123, 5.192, 2.683], [6.513, 0.177, 7.044], [9.332, 9.686, 8.935], [1.713, 3.736, 8.378], [2.856, 5.337, 4.599], [4.1, 0.954, 1.625], [6.349, 3.006, 9.822], [1.847, 7.485, 3.515], [9.474, 10.759, 2.864], [0.76, 9.251, 9.967], [7.065, 0.598, 10.592], [6.015, 9.199, 5.318], [8.901, 5.657, 0.996], [2.162, 6.473, 9.716], [0.149, 8.944, 2.242], [5.35, 5.604, 5.424], [8.351, 1.686, 8.551], [2.931, 1.516, 7.731], [2.021, 10.187, 3.839], [7.244, 3.084, 5.374], [4.199, 1.199, 5.594], [0.694, 4.488, 0.226], [1.654, 2.343, 5.607], [8.201, 1.926, 3.18], [4.532, 2.977, 3.393], [4.797, 8.231, 2.644], [6.382, 9.244, 9.076]], "Si": [[1.655, 8.975, 2.92], [3.851, 5.293, 5.952], [3.122, 2.204, 6.228], [3.707, 6.313, 10.054], [9.621, 8.988, 7.438], [10.487, 10.316, 1.679], [9.07, 6.056, 8.198], [2.296, 2.401, 8.974], [8.441, 6.894, 11.006], [8.468, 5.694, 2.667], [8.539, 2.979, 4.434], [8.023, 0.327, 3.318], [4.886, 3.43, 10.355], [4.884, 9.051, 9.511], [4.071, 8.275, 1.259], [1.464, 6.002, 4.08], [0.987, 3.858, 1.674], [10.249, 9.146, 10.191], [7.713, 1.978, 10.031], [7.087, 10.174, 6.007], [3.964, 2.515, 1.994]], "Sr": [[0.208, 4.106, 6.549], [4.723, 5.392, 2.868], [0.575, 1.302, 3.786], [0.895, 6.88, 0.744], [4.468, 10.675, 3.821], [2.507, 10.967, 10.926], [10.559, 0.944, 7.895], [1.89, 8.182, 7.858], [6.053, 7.325, 7.147], [7.17, 8.321, 3.044]]}}, "structure_relaxed_by_dft": {"cubic_cell_side_angstrom": 10.989, "positions_angstrom": {"Li": [[7.228, 1.955, 6.979], [5.862, 0.488, 0.99], [5.35, 2.726, 4.991], [7.001, 4.912, 5.572], [0.95, 4.933, 9.387], [4.51, 0.204, 7.38], [9.597, 6.699, 5.146], [9.738, 4.196, 10.417], [7.255, 10.807, 8.702], [7.307, 9.631, 10.802], [10.783, 1.814, 0.236], [8.967, 2.972, 1.732]], "O": [[3.347, 6.369, 6.945], [1.074, 1.499, 9.607], [4.46, 4.883, 9.751], [8.136, 5.85, 6.78], [9.807, 2.433, 5.286], [4.852, 3.452, 0.929], [10.842, 9.715, 6.808], [9.505, 9.954, 0.384], [0.565, 0.331, 1.349], [4.578, 7.391, 9.213], [9.194, 6.931, 3.347], [7.881, 10.937, 4.855], [9.818, 7.54, 10.601], [3.729, 9.809, 8.689], [10.087, 4.91, 8.557], [7.367, 7.861, 0.614], [3.849, 3.642, 6.351], [2.391, 3.061, 1.813], [8.897, 4.293, 3.542], [10.8, 2.846, 2.088], [3.577, 2.43, 9.945], [6.755, 10.71, 2.487], [0.359, 6.114, 5.195], [6.894, 5.823, 2.85], [8.173, 9.04, 6.591], [3.812, 6.713, 0.62], [9.929, 7.396, 7.748], [4.687, 9.238, 0.11], [7.993, 6.262, 9.439], [8.815, 2.609, 10.909], [2.565, 8.882, 1.471], [1.062, 5.195, 2.665], [6.464, 0.18, 7.029], [9.271, 9.642, 8.887], [1.709, 3.717, 8.298], [2.786, 5.245, 4.587], [4.052, 0.945, 1.608], [6.308, 2.969, 9.731], [1.921, 7.447, 3.47], [9.448, 10.722, 2.881], [0.747, 9.152, 9.961], [7.014, 0.57, 10.517], [5.955, 9.125, 5.305], [8.812, 5.579, 1.023], [2.134, 6.438, 9.637], [0.158, 8.888, 2.241], [5.289, 5.578, 5.363], [8.33, 1.662, 8.492], [2.933, 1.478, 7.717], [2.034, 10.153, 3.818], [7.215, 3.093, 5.383], [4.181, 1.163, 5.564], [0.66, 4.477, 0.209], [1.622, 2.294, 5.625], [8.145, 1.947, 3.175], [4.513, 2.952, 3.39], [4.782, 8.156, 2.645], [6.398, 9.155, 9.003]], "Si": [[1.673, 8.939, 2.893], [3.808, 5.24, 5.92], [3.108, 2.161, 6.215], [3.682, 6.272, 9.972], [9.58, 8.954, 7.399], [10.43, 10.26, 1.677], [9.009, 6.017, 8.13], [2.26, 2.381, 8.929], [8.352, 6.813, 10.962], [8.469, 5.657, 2.711], [8.519, 2.953, 4.459], [7.978, 0.342, 3.288], [4.857, 3.401, 10.288], [4.896, 9.002, 9.449], [4.076, 8.229, 1.246], [1.443, 6.0, 4.05], [0.959, 3.853, 1.66], [10.163, 9.088, 10.148], [7.673, 1.949, 9.964], [7.026, 10.115, 5.988], [3.943, 2.51, 1.981]], "Sr": [[0.246, 4.14, 6.461], [4.687, 5.38, 2.853], [0.611, 1.285, 3.757], [0.895, 6.871, 0.708], [4.467, 10.618, 3.787], [2.496, 10.905, 10.832], [10.507, 1.045, 7.642], [1.867, 8.149, 7.807], [5.994, 7.256, 7.096], [7.139, 8.272, 3.072]]}}, "run_times": ["melt and quench on the learned potential PET-MAD-S 1.6 (with VASP's single points, to correct its pressure), 6 runs (98 to 101 atoms): 5,914 to 7,505 s each on 4 vCPUs (AMD EPYC).", "r²SCAN+rVV10 relaxation in VASP, 6 runs (98 to 101 atoms): 317 to 981 s each on 16 vCPUs (AMD EPYC, Intel Xeon).", "r²SCAN response to a field in VASP, 4 runs (98 to 101 atoms): 1,314 to 1,871 s each on 16 vCPUs (AMD EPYC).", "r²SCAN+rVV10 force constants in VASP, 4 runs (98 to 101 atoms): 363 to 696 s each on 16 vCPUs (AMD EPYC, Intel Xeon).", "r²SCAN+rVV10 elastic constants in VASP, 6 runs (98 to 101 atoms): 744 to 1,038 s each on 16 vCPUs (AMD EPYC, Intel Xeon).", "HSE06 levels in VASP, 4 runs (98 to 101 atoms): 117 to 241 s each on 16 vCPUs (AMD EPYC, Intel Xeon).", "r²SCAN optical spectrum in VASP, 4 runs (98 to 101 atoms): 406 to 715 s each on 16 vCPUs (AMD EPYC, Intel Xeon)."]}